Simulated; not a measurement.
{"subject": "A step of wet etching: the Ge–O bond of Ge(GeH₃)₃–OH, attacked in water by H₃PO₄, with 3 further water molecules", "context": "The cluster is a free molecule that stands for one site of germanium, with no lattice to hold it. The etchant is met in hot phosphoric acid. Clusters and etchants are crossed systematically, so this needn't be a workable etch, and one step's rate isn't a film's etch rate.", "cluster_smiles": "[GeH3][Ge:1]([GeH3])([GeH3])[OH:2]", "etchant_smiles": "[OH:3]P(O)(O)=O", "numbered_atoms": "1 is the centre, 2 leaves it, and 3 or an atom like it attacks. Protons on N, O, S and halogens are free to move, so the names are of the starting forms.", "total_charge": 0, "method": {"search": "A learned potential (OrbMol-v2), with a correction for the solvent that we fitted to DFT, searched at random for the complexes, intermediates and saddles, with protons passing directly or by way of the other molecules. It kept only paths on which the named etchant breaks the named bond, though a water may bind the centre too, and which leave the cluster's other bonds whole. So an attack by another of the molecules, on another bond or on a capping group may be faster. Most of that search ran on a quicker network that we taught to copy the potential, which then refined the lowest. All structures are closed shells, so no path by way of radicals, or of the solid's own electrons and holes, was searched.", "structures_and_vibrations": "B3LYP-D4 in PySCF, in a C-PCM continuum of water with SMD's radii (but at least 2 Å for metals), then converged the lowest candidates, followed each saddle downhill to both its ends by relaxations in short steps, and gave the vibrations, by differences of its forces. Its basis is def2-SVP on H to F, and def2-TZVP on heavier atoms without the main groups' f functions, with diffuse functions on N, chalcogens and halogens. Every structure, vibration and energy here is from DFT or beyond. ", "energies": "Final energies are single points by PySCF, in the def2-TZVPD basis with density fitting, in SMD's continuum of water at 25 °C, with SMD18's radii for Br and I and at least 2 Å for each metal. Elements past Kr have def2's scalar-relativistic core potentials, and there is no other relativity, no spin–orbit coupling and no counterpoise correction. The second continuum is C-PCM, with 1.2 times the van der Waals radii (1.32 Å for H, and at least 2.4 Å for metals) and no surface tensions. The values in a vacuum are on the same structures. There most ions with two or more negative charges don't bind their last electrons, which only the basis holds in.", "charges_and_bond_orders": "Charges, Wiberg's bond orders (both in intrinsic atomic orbitals) and frontier levels are ωB97M-V's in SMD. Atoms are numbered by their lines in that point's own structure, and angles are in degrees.", "free_energies": "A free energy adds to each method's energy the zero-point and thermal terms of a rigid rotor and harmonic oscillator, with Grimme's free-rotor entropy for soft modes, at 1 mol/L. Each state is the lowest arrangement that was found for it, with no symmetry number or entropy of conformers, so values are for one bond. Changes of conformer and of hydrogen bonds, the moves of protons away from an intermediate's centre or within the reactants' and products' complexes, and a metal's uptake of water are all taken to be fast.", "barriers_and_rates": "The barrier is the largest rise in free energy along the path, from the separate reactants, their complex, or any intermediate that is reached before that rise's top. B3LYP-D4, with estimated thermal terms, judges which minima off the path are so reached. But where such a minimum seemed deep enough to raise the barrier, and its way in lay within about 30 kJ/mol of that top, ωB97M-V at 25 °C settles it for all methods. Every method's barrier is along the path that is lowest by ωB97M-V, which needn't be its own lowest. Rates are Eyring's, with no tunnelling or recrossing. The continuum is that of pure water at 25 °C at every temperature, which is a rough stand-in for a hot or concentrated bath, and its own entropy is counted in the energy. Bringing molecules together costs a gas's entropy here, so a barrier from the separate reactants probably grows too fast with temperature, by roughly 15 kJ/mol in 100 K, and these rates give no reliable activation energy."}, "known_errors": "These calculations missed their check against measurements, in every method. On 31 measured rates of molecules in water, ωB97M-V's barriers are 13 kJ/mol (17%) off on average, which is over a hundredfold in rate. It orders 49 of 53 clearly different pairs of molecules' rates rightly, but its differences are about as far off as the measured ones are large. Against 19 etch rates of Si, Ge and their compounds, each taken as one site's barrier, it's 27 kJ/mol (30%) off, and orders only 16 of 21 clear pairs rightly, so it doesn't predict selectivities. Its 22 activation energies are 30 kJ/mol (51%) too low on average. No molecule tested an oxidation, fluoride's attack on Si, or any bond of Si or Ge but Si–O, and nothing tested HfO₂, ZrO₂, a low-k film or any III–V compound but AlN. In our own tests, three new searches in place of the one, with an earlier and less thorough way of following them up, moved 102 barriers by 4 kJ/mol (6%) on average, 13 of them by over 10, and by at most 26. Converging and vibrating the structures again in a triple-zeta basis on every atom moved 21 smaller cases' barriers by 1.2 kJ/mol (1.4%) on average, and by at most 4. The forces leave out the grid's response. Adding it, on a finer grid, moved 34 structures' free energies by 0.3 kJ/mol on average (0.4% of a typical barrier), and by at most 3.", "separate_reactants": {"about": "The zero of every level is the cluster alone at 1 mol/L, and the etchant together with its waters at 1 mol/L, each in the continuum.", "cluster": {"centre": "Ge2", "centre's_charge": 0.46, "centre's_neighbours": [{"atoms": "Ge2–O1", "group": "OH, which leaves", "length_ang": 1.853, "bond_order": 0.73, "charge": -0.89, "hydrogen_bonds_accepted": 0}, {"atoms": "Ge2–Ge3", "group": "GeH₃", "length_ang": 2.44, "bond_order": 0.97, "charge": 0.28, "angle_from_the_leaving_atom": 103}, {"atoms": "Ge2–Ge4", "group": "GeH₃", "length_ang": 2.448, "bond_order": 0.95, "charge": 0.26, "angle_from_the_leaving_atom": 108}, {"atoms": "Ge2–Ge5", "group": "GeH₃", "length_ang": 2.448, "bond_order": 0.95, "charge": 0.26, "angle_from_the_leaving_atom": 108}], "highest_filled_eV": -8.948, "lowest_empty_eV": 0.971}, "etchant_with_its_waters": {"molecules": "H₃PO₄ + 3 H₂O", "highest_filled_eV": -11.023, "imaginary_modes_counted_as_real_per_cm": ["14i"]}}, "mechanism": "associative: the centre takes a new group, and the bond breaks afterwards", "lowest_path_found": [{"point": "the reactants' complex", "molecules": "Ge₄H₁₀O + H₃PO₄ + 3 H₂O", "free_energy_at_25_C_kJ_per_mol": {"ωB97M-V": 14.6, "PBE0-D3(BJ)": 6.9, "r²SCAN-D4": 9.7, "LC-ωPBE-D3(BJ)": 12.0, "ωB97M-V in C-PCM": 24.1}, "energy_without_thermal_terms_by_ωB97M-V_kJ_per_mol": -57.1, "centre": "Ge2", "centre's_charge": 0.43, "centre's_neighbours": [{"atoms": "Ge2–O5", "group": "OH, which leaves", "length_ang": 1.884, "bond_order": 0.66, "charge": -0.77, "hydrogen_bonds_accepted": 2}, {"atoms": "Ge2–Ge1", "group": "GeH₃", "length_ang": 2.445, "bond_order": 0.96, "charge": 0.28, "angle_from_the_leaving_atom": 105}, {"atoms": "Ge2–Ge3", "group": "GeH₃", "length_ang": 2.445, "bond_order": 0.97, "charge": 0.28, "angle_from_the_leaving_atom": 104}, {"atoms": "Ge2–Ge4", "group": "GeH₃", "length_ang": 2.447, "bond_order": 0.97, "charge": 0.29, "angle_from_the_leaving_atom": 105}]}, {"point": "held point 1", "what": "No clearly lower saddle was found for this part, in which Ge2–O8 forms. So B3LYP-D4 held that bond at a series of lengths, and relaxed each structure from its neighbour, starting from an arrangement that the learned potential had searched for. This is that scan's highest point.", "scan's_lengths_ang": [2.08, 2.18, 2.33, 2.49, 2.65, 2.81, 2.97, 3.13, 3.3, 3.46], "scan's_B3LYP-D4_energies_above_a_minimum_with_the_bond_whole_kJ_per_mol": [0.0, 0.5, 2.5, 5.1, 8.1, 11.3, 14.0, 16.4, 18.3, 19.7], "free_energy_at_25_C_kJ_per_mol": {"ωB97M-V": 47.1, "PBE0-D3(BJ)": 50.2, "r²SCAN-D4": 52.0, "LC-ωPBE-D3(BJ)": 45.5, "ωB97M-V in C-PCM": 65.4}, "energy_without_thermal_terms_by_ωB97M-V_kJ_per_mol": -14.6, "centre": "Ge2", "centre's_charge": 0.38, "centre's_neighbours": [{"atoms": "Ge2–O5", "group": "OH₂, which leaves", "length_ang": 1.962, "bond_order": 0.56, "charge": -0.68, "hydrogen_bonds_accepted": 0}, {"atoms": "Ge2–Ge1", "group": "GeH₃", "length_ang": 2.449, "bond_order": 0.96, "charge": 0.3, "angle_from_the_leaving_atom": 100}, {"atoms": "Ge2–Ge3", "group": "GeH₃", "length_ang": 2.447, "bond_order": 0.97, "charge": 0.3, "angle_from_the_leaving_atom": 100}, {"atoms": "Ge2–Ge4", "group": "GeH₃", "length_ang": 2.447, "bond_order": 0.97, "charge": 0.32, "angle_from_the_leaving_atom": 99}, {"atoms": "Ge2–O8", "group": "O(P)", "length_ang": 3.458, "bond_order": 0, "charge": -1.11, "hydrogen_bonds_accepted": 0, "angle_from_the_leaving_atom": 158}], "other_imaginary_modes_counted_as_real_per_cm": ["13i"]}, {"point": "intermediate 1", "what": "an adduct", "molecules": "Ge₄H₁₃PO₅ + 3 H₂O", "free_energy_at_25_C_kJ_per_mol": {"ωB97M-V": 19.7, "PBE0-D3(BJ)": 31.2, "r²SCAN-D4": 31.4, "LC-ωPBE-D3(BJ)": 23.1, "ωB97M-V in C-PCM": 19.0}, "energy_without_thermal_terms_by_ωB97M-V_kJ_per_mol": -44.8, "centre": "Ge2", "centre's_charge": 0.38, "centre's_neighbours": [{"atoms": "Ge2–O5", "group": "OH₂, which leaves", "length_ang": 2.346, "bond_order": 0.24, "charge": -0.75, "hydrogen_bonds_accepted": 0}, {"atoms": "Ge2–Ge1", "group": "GeH₃", "length_ang": 2.45, "bond_order": 0.96, "charge": 0.3, "angle_from_the_leaving_atom": 88}, {"atoms": "Ge2–Ge3", "group": "GeH₃", "length_ang": 2.442, "bond_order": 0.97, "charge": 0.29, "angle_from_the_leaving_atom": 89}, {"atoms": "Ge2–Ge4", "group": "GeH₃", "length_ang": 2.445, "bond_order": 0.96, "charge": 0.3, "angle_from_the_leaving_atom": 83}, {"atoms": "Ge2–O8", "group": "O(P)", "length_ang": 2.078, "bond_order": 0.4, "charge": -0.98, "hydrogen_bonds_accepted": 0, "angle_from_the_leaving_atom": 177}]}, {"point": "saddle 1", "what": "Between the two ends of its descents, Ge2–O5 breaks.", "unstable_mode_per_cm": "35i", "that_mode_mostly_changes": ["Ge2–O5"], "free_energy_at_25_C_kJ_per_mol": {"ωB97M-V": 27.7, "PBE0-D3(BJ)": 33.8, "r²SCAN-D4": 39.4, "LC-ωPBE-D3(BJ)": 27.0, "ωB97M-V in C-PCM": 43.3}, "energy_without_thermal_terms_by_ωB97M-V_kJ_per_mol": -31.6, "centre": "Ge2", "centre's_charge": 0.4, "centre's_neighbours": [{"atoms": "Ge2–O5", "group": "OH₂, which leaves", "length_ang": 4.177, "bond_order": 0, "charge": -0.87, "hydrogen_bonds_accepted": 0}, {"atoms": "Ge2–Ge1", "group": "GeH₃", "length_ang": 2.449, "bond_order": 0.96, "charge": 0.29, "angle_from_the_leaving_atom": 75}, {"atoms": "Ge2–Ge3", "group": "GeH₃", "length_ang": 2.447, "bond_order": 0.97, "charge": 0.3, "angle_from_the_leaving_atom": 100}, {"atoms": "Ge2–Ge4", "group": "GeH₃", "length_ang": 2.454, "bond_order": 0.96, "charge": 0.29, "angle_from_the_leaving_atom": 67}, {"atoms": "Ge2–O8", "group": "O(P)", "length_ang": 1.918, "bond_order": 0.58, "charge": -0.93, "hydrogen_bonds_accepted": 0, "angle_from_the_leaving_atom": 161}]}, {"point": "the products' complex", "molecules": "Ge₄H₁₁PO₄ + 4 H₂O", "free_energy_at_25_C_kJ_per_mol": {"ωB97M-V": -5.1, "PBE0-D3(BJ)": -9.9, "r²SCAN-D4": -6.4, "LC-ωPBE-D3(BJ)": -7.8, "ωB97M-V in C-PCM": -0.9}, "energy_without_thermal_terms_by_ωB97M-V_kJ_per_mol": -71.5, "centre": "Ge2", "centre's_charge": 0.41, "centre's_neighbours": [{"atoms": "Ge2–O5", "group": "OH₂, which leaves", "length_ang": 4.335, "bond_order": 0, "charge": -0.75, "hydrogen_bonds_accepted": 1}, {"atoms": "Ge2–Ge1", "group": "GeH₃", "length_ang": 2.441, "bond_order": 0.97, "charge": 0.3}, {"atoms": "Ge2–Ge3", "group": "GeH₃", "length_ang": 2.441, "bond_order": 0.96, "charge": 0.29}, {"atoms": "Ge2–Ge4", "group": "GeH₃", "length_ang": 2.448, "bond_order": 0.96, "charge": 0.28}, {"atoms": "Ge2–O10", "group": "O(P)", "length_ang": 1.892, "bond_order": 0.61, "charge": -0.94, "hydrogen_bonds_accepted": 0}]}], "barrier": {"at_25_C_kJ_per_mol": {"ωB97M-V": 47.1, "PBE0-D3(BJ)": 50.2, "r²SCAN-D4": 52.0, "LC-ωPBE-D3(BJ)": 45.5, "ωB97M-V in C-PCM": 65.4}, "range_over_the_methods_kJ_per_mol": 19.9, "that_range_as_percent_of_ωB97M-V's_barrier": 42, "by_ωB97M-V_it_runs": "from the separate reactants to held point 1", "its_parts_by_ωB97M-V_kJ_per_mol": {"energy_in_a_vacuum": -30.4, "the_continuum": 15.9, "zero_point_energy": 5.9, "thermal_enthalpy": 1.5, "minus_T_times_entropy": 54.2}, "the_same_rise_by_the_structures'_B3LYP-D4_kJ_per_mol": 44.9}, "rates": [{"celsius": 25, "barrier_by_ωB97M-V_kJ_per_mol": 47.1, "log10_of_the_rate_per_second_with_1_mol_per_L_of_etchant": {"ωB97M-V": 4.5, "PBE0-D3(BJ)": 4.0, "r²SCAN-D4": 3.7, "LC-ωPBE-D3(BJ)": 4.8, "ωB97M-V in C-PCM": 1.3}, "log10_of_the_dilute_rate_constant_from_the_separate_reactants_by_ωB97M-V_L_per_mol_s": 4.5}, {"celsius": 80, "barrier_by_ωB97M-V_kJ_per_mol": 57.8, "log10_of_the_rate_per_second_with_1_mol_per_L_of_etchant": {"ωB97M-V": 4.3, "PBE0-D3(BJ)": 3.9, "r²SCAN-D4": 3.6, "LC-ωPBE-D3(BJ)": 4.5, "ωB97M-V in C-PCM": 1.6}}, {"celsius": 160, "barrier_by_ωB97M-V_kJ_per_mol": 73.4, "log10_of_the_rate_per_second_with_1_mol_per_L_of_etchant": {"ωB97M-V": 4.1, "PBE0-D3(BJ)": 3.7, "r²SCAN-D4": 3.5, "LC-ωPBE-D3(BJ)": 4.3, "ωB97M-V in C-PCM": 1.9}}], "another_path": {"mechanism": "direct: no adduct of the new group was found to lie on the path", "points": ["the reactants' complex", {"point": "held point 2", "what": "No lower saddle was found for this part, in which Ge2–O8 forms and Ge2–O5 breaks. In its place this is the structure relaxed with Ge2–O8 held apart, from which DFT falls to the bonded side when it's let go.", "force_left_on_that_bond_eV_per_ang": 0.11, "free_energy_at_25_C_kJ_per_mol": {"ωB97M-V": 60.3, "PBE0-D3(BJ)": 61.8, "r²SCAN-D4": 65.7, "LC-ωPBE-D3(BJ)": 59.3, "ωB97M-V in C-PCM": 96.6}, "energy_without_thermal_terms_by_ωB97M-V_kJ_per_mol": -7.9, "centre": "Ge2", "centre's_charge": 0.38, "centre's_neighbours": [{"atoms": "Ge2–O5", "group": "OH₂, which leaves", "length_ang": 1.998, "bond_order": 0.52, "charge": -0.66, "hydrogen_bonds_accepted": 0}, {"atoms": "Ge2–Ge1", "group": "GeH₃", "length_ang": 2.45, "bond_order": 0.97, "charge": 0.32, "angle_from_the_leaving_atom": 97}, {"atoms": "Ge2–Ge3", "group": "GeH₃", "length_ang": 2.447, "bond_order": 0.97, "charge": 0.32, "angle_from_the_leaving_atom": 98}, {"atoms": "Ge2–Ge4", "group": "GeH₃", "length_ang": 2.45, "bond_order": 0.96, "charge": 0.31, "angle_from_the_leaving_atom": 100}, {"atoms": "Ge2–O8", "group": "O(P)", "length_ang": 3.456, "bond_order": 0, "charge": -1.08, "hydrogen_bonds_accepted": 1, "angle_from_the_leaving_atom": 176}]}, "the products' complex"], "barrier_at_25_C_kJ_per_mol": {"ωB97M-V": 60.3, "PBE0-D3(BJ)": 61.8, "r²SCAN-D4": 65.7, "LC-ωPBE-D3(BJ)": 59.3, "ωB97M-V in C-PCM": 96.6}}, "net_reaction": {"about": "That bond's reaction with the neutral reagent, between separate molecules in the continuum with no explicit water, each at 1 mol/L but for water, which is pure. Against eight measured equilibria, ωB97M-V's net reactions are 28 kJ/mol (109%) too favourable for the four in which HF replaces a borate's OH, and 6 (47%) off on average for the rest.", "smiles": "O=P(O)(O)O + [OH][Ge]([GeH3])([GeH3])[GeH3] >> O + O=P(O)(O)[O][Ge]([GeH3])([GeH3])[GeH3]", "free_energy_at_25_C_kJ_per_mol": {"ωB97M-V": -17.3, "PBE0-D3(BJ)": -16.4, "r²SCAN-D4": -11.1, "LC-ωPBE-D3(BJ)": -20.5, "ωB97M-V in C-PCM": -5.3}, "energy_without_thermal_terms_by_ωB97M-V_kJ_per_mol": -40.3}, "other_saddles_or_held_points": {"about": "These are the structures' own B3LYP-D4 energies, with no thermal terms, above the reactants' complex. None is on the paths above.", "list": [{"between": ["the products' complex", "an adduct"], "is_a_saddle": true, "energy_kJ_per_mol": 42.0, "changing_bonds_ang": ["Ge–O 2.52", "Ge–O 2.05", "O–H 1.18", "O–H 1.23"]}, {"between": ["an adduct", "a side reaction's product"], "is_a_saddle": false, "energy_kJ_per_mol": 44.9, "changing_bonds_ang": ["Ge–O 3.46"]}, {"between": ["the reactants' complex", "an adduct"], "is_a_saddle": true, "energy_kJ_per_mol": 45.8, "changing_bonds_ang": ["Ge–O 2.69", "O–H 1.20", "O–H 1.52", "O–H 1.03", "O–H 1.21"]}]}, "starts_in_the_search": 9314, "doubts": ["Some of these results are doubtful; see the notes after them."], "series": ["Ge–OH, with H or GeH₃ on the centre, in which what changes is the number of GeH₃ groups on the centre", "Ge(GeH₃)₃–OH with each etchant"], "structures_ang": {"the separate cluster": ["O 1.808 0.984 -0.810", "Ge 0.306 0.133 -0.140", "Ge 0.783 -2.222 -0.567", "Ge 0.159 0.662 2.246", "Ge -1.631 0.958 -1.389", "H 1.740 1.945 -0.694", "H 2.061 -2.662 0.175", "H -0.398 -3.080 -0.070", "H 0.976 -2.472 -2.077", "H 1.419 0.174 2.992", "H 0.029 2.186 2.452", "H -1.077 -0.023 2.864", "H -1.779 2.484 -1.209", "H -2.918 0.277 -0.878", "H -1.479 0.656 -2.895"], "the reactants' complex": ["Ge -2.480 0.237 -1.590", "Ge -0.995 -1.576 -0.894", "Ge -1.329 -3.657 -2.132", "Ge -0.889 -1.928 1.525", "O 0.737 -1.017 -1.383", "O 1.405 1.427 -0.847", "P 2.016 1.634 0.589", "O 3.298 0.745 0.735", "O 1.003 1.015 1.620", "O 2.328 3.071 0.801", "O 0.095 4.630 1.188", "O -1.230 2.311 1.729", "O 2.876 -1.729 0.135", "H -3.896 -0.019 -1.037", "H -1.969 1.588 -1.049", "H -2.548 0.322 -3.128", "H -0.306 -4.717 -1.677", "H -1.154 -3.409 -3.644", "H -2.752 -4.188 -1.871", "H 0.548 -2.255 1.968", "H -1.406 -0.704 2.300", "H -1.795 -3.134 1.853", "H 0.907 -1.182 -2.325", "H 1.118 0.478 -1.071", "H 2.071 -1.596 -0.429", "H 0.093 1.478 1.661", "H 0.954 4.157 1.063", "H 0.225 5.194 1.965", "H -0.875 3.218 1.538", "H -1.781 2.084 0.963", "H 2.560 -2.224 0.907", "H 3.168 -0.252 0.538"], "held point 1": ["Ge -0.743 0.297 -1.847", "Ge -0.256 -1.096 0.107", "Ge -1.775 -3.007 0.266", "Ge 0.546 -0.376 2.305", "O 1.374 -1.989 -0.524", "O -1.267 3.361 2.666", "P -1.598 2.733 1.210", "O -2.214 1.402 1.479", "O -2.696 3.747 0.583", "O -0.408 2.868 0.312", "O 3.126 -0.153 -0.846", "O 0.885 -3.253 -2.751", "O 2.191 2.211 0.058", "H -0.865 -0.699 -3.024", "H -2.081 1.034 -1.686", "H 0.394 1.281 -2.155", "H -2.020 -3.613 -1.129", "H -3.115 -2.524 0.852", "H -1.174 -4.083 1.191", "H 0.925 1.105 2.383", "H 1.787 -1.242 2.607", "H -0.550 -0.697 3.336", "H 1.219 -2.494 -1.388", "H -0.785 4.203 2.622", "H 2.110 -1.289 -0.690", "H -3.562 3.693 1.020", "H 2.737 0.709 -0.529", "H 3.335 -0.011 -1.782", "H 0.488 -4.121 -2.576", "H 0.183 -2.743 -3.187", "H 1.224 2.395 0.185", "H 2.585 2.355 0.932"], "intermediate 1": ["Ge -0.230 0.500 -1.963", "Ge -0.391 -0.508 0.264", "Ge -1.994 -2.347 0.374", "Ge 1.019 -0.251 2.245", "O 1.266 -2.038 -0.381", "O -1.834 2.680 2.585", "P -1.624 2.378 1.028", "O -1.797 0.869 0.933", "O -2.846 3.093 0.285", "O -0.374 2.970 0.481", "O 3.177 -0.162 -0.929", "O 0.261 -3.526 -2.455", "O 2.281 2.219 0.211", "H -0.041 -0.625 -3.001", "H -1.572 1.206 -2.246", "H 0.910 1.516 -2.131", "H -2.803 -2.437 -0.937", "H -2.977 -2.116 1.540", "H -1.267 -3.689 0.593", "H 0.850 1.146 2.867", "H 2.504 -0.508 1.941", "H 0.542 -1.303 3.272", "H 0.973 -2.558 -1.168", "H -1.746 3.618 2.828", "H 2.013 -1.455 -0.670", "H -3.726 2.776 0.551", "H 2.815 0.666 -0.531", "H 3.269 0.038 -1.873", "H -0.490 -4.008 -2.075", "H -0.147 -2.884 -3.059", "H 1.322 2.423 0.323", "H 2.659 2.318 1.098"], "saddle 1": ["Ge -0.255 0.364 -2.044", "Ge -0.762 -0.383 0.233", "Ge -2.419 -2.182 0.330", "Ge 0.891 -0.530 2.041", "O 2.639 -2.553 -0.847", "O -1.925 2.713 2.619", "P -1.639 2.542 1.062", "O -1.891 1.040 0.850", "O -2.786 3.340 0.304", "O -0.335 3.086 0.618", "O 3.167 0.185 -1.176", "O 0.250 -3.569 -1.968", "O 2.268 2.270 0.395", "H 0.488 -0.734 -2.822", "H -1.621 0.622 -2.715", "H 0.566 1.662 -2.058", "H -3.306 -2.179 -0.931", "H -3.303 -1.968 1.575", "H -1.712 -3.546 0.446", "H 0.777 0.752 2.886", "H 2.328 -0.694 1.531", "H 0.525 -1.745 2.918", "H 1.786 -2.816 -1.250", "H -1.848 3.626 2.949", "H 2.714 -1.582 -0.971", "H -3.696 3.071 0.522", "H 2.779 0.903 -0.619", "H 3.011 0.470 -2.088", "H -0.290 -3.945 -1.255", "H -0.296 -2.851 -2.326", "H 1.313 2.498 0.490", "H 2.581 2.134 1.301"], "the products' complex": ["Ge 1.252 0.574 -3.118", "Ge 1.650 0.327 -0.722", "Ge 2.387 2.327 0.467", "Ge 2.863 -1.719 -0.140", "O -1.228 -2.671 -1.959", "O -0.058 -0.711 2.283", "P -0.797 -0.807 0.904", "O -0.459 -2.279 0.476", "O -2.266 -0.518 0.980", "O -0.134 0.168 -0.109", "O -2.766 1.910 2.180", "O -3.428 -1.128 -1.460", "O -0.330 1.612 3.359", "H 0.639 -0.729 -3.671", "H 0.276 1.738 -3.373", "H 2.582 0.852 -3.842", "H 2.451 2.041 1.980", "H 3.783 2.749 -0.031", "H 1.386 3.471 0.214", "H 2.751 -2.027 1.363", "H 4.343 -1.471 -0.496", "H 2.344 -2.914 -0.959", "H -0.623 -2.203 -2.557", "H -0.126 0.207 2.735", "H -0.723 -2.488 -0.490", "H -2.046 -2.109 -1.924", "H -3.511 1.833 2.796", "H -2.703 1.029 1.736", "H -3.492 -0.317 -1.987", "H -3.100 -0.834 -0.576", "H 0.301 2.232 2.959", "H -1.218 1.854 2.985"], "held point 2": ["Ge 2.589 0.882 -0.047", "Ge 0.580 0.020 -1.152", "Ge -0.144 -2.260 -0.634", "Ge -1.108 1.673 -1.801", "O 1.421 -0.345 -2.927", "O 1.104 -0.649 2.799", "P -0.050 0.423 3.188", "O -0.739 0.876 1.927", "O -1.075 -0.406 4.099", "O 0.609 1.441 4.058", "O -2.788 -0.339 0.741", "O -2.590 -2.138 2.758", "O 2.303 1.819 -3.957", "H 2.193 1.888 1.044", "H 3.400 -0.276 0.559", "H 3.434 1.591 -1.124", "H -0.266 -2.425 0.891", "H -1.499 -2.555 -1.297", "H 0.929 -3.226 -1.169", "H -1.570 2.475 -0.575", "H -0.467 2.628 -2.828", "H -2.308 0.960 -2.450", "H 1.775 0.509 -3.381", "H 0.824 -1.282 2.116", "H 0.846 -0.802 -3.567", "H -1.631 -1.078 3.603", "H -2.033 0.161 1.159", "H -3.552 0.253 0.806", "H -2.762 -1.568 1.964", "H -2.033 -2.861 2.427", "H 1.598 2.482 -3.864", "H 3.012 2.130 -3.369"]}, "notes_on_the_results": {"doubts": ["The highest point of the climb is held point 1, and no saddle, so the barrier is only a rough one."]}, "run_times": ["search by a learned potential (OrbMol-v2) plus a model of solvation (32 atoms): 672 s on 32 vCPUs (AMD EPYC).", "convergence of saddles, with the descents to their ends, by B3LYP-D4 in C-PCM water, in PySCF, 14 runs (32 atoms): 200 to 3,037 s each on 16 vCPUs (AMD EPYC, Intel Xeon).", "relaxation of the lowest candidates by B3LYP-D4 in C-PCM water, in PySCF, 5 runs (32 atoms): 95 to 2,503 s each on 16 vCPUs (AMD EPYC, Intel Xeon).", "vibrations by B3LYP-D4 in C-PCM water, in PySCF, 7 runs (32 atoms): 1,421 to 1,935 s each on 32 vCPUs (AMD EPYC, Intel Xeon).", "def2-TZVPD single points in PySCF, in four functionals in SMD water, and in ωB97M-V also in C-PCM and a vacuum, 8 runs (32 atoms): 1,190 to 1,676 s each on 8 vCPUs (AMD EPYC, Intel Xeon).", "search by a learned potential (OrbMol-v2) plus a model of solvation, 5 runs (15 to 32 atoms): 31 to 923 s each on 16 vCPUs (AMD EPYC, Intel Xeon).", "relaxed scan of a bond by B3LYP-D4 in C-PCM water, in PySCF (32 atoms): 3,702 s on 16 vCPUs (Intel Xeon).", "relaxation of the lowest candidates by B3LYP-D4 in C-PCM water, in PySCF, 2 runs (15 to 20 atoms): 80 to 807 s each on 8 vCPUs (AMD EPYC).", "vibrations by B3LYP-D4 in C-PCM water, in PySCF, 4 runs (15 to 20 atoms): 212 to 1,067 s each on 16 vCPUs (AMD EPYC).", "relaxation of the lowest candidates by B3LYP-D4 in C-PCM water, in PySCF, 4 runs (3 to 17 atoms): 17 to 276 s each on 4 vCPUs (AMD EPYC, Intel Xeon).", "def2-TZVPD single points in PySCF, in four functionals in SMD water, and in ωB97M-V also in C-PCM and a vacuum, 6 runs (3 to 20 atoms): 18 to 870 s each on 4 vCPUs (AMD EPYC, Intel Xeon).", "search by a learned potential (OrbMol-v2) plus a model of solvation, 2 runs (3 to 8 atoms): 10 to 161 s each on 4 vCPUs (AMD EPYC).", "vibrations by B3LYP-D4 in C-PCM water, in PySCF, 2 runs (3 to 8 atoms): 7 to 79 s each on 4 vCPUs (AMD EPYC)."]}